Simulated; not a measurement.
{"material": "Mg3Hg", "space_group": "P6_3/mmc (194)", "method": "Plane-wave PAW DFT in our DFT code, on a perfect, fully ordered crystal, which may really be disordered, or stable only at another pressure or temperature. The main method, r²SCAN, relaxed it at 0 K within its space group, and searched its primitive cell for a lower electronic or magnetic state. Its Fermi surface is in r²SCAN, PBEsol, LAK (the meta-GGA of Lebeda, Aschebrock and Kümmel), HSE06 and r²SCAN with spin–orbit coupling, all from that structure and any moments, with no further search. Spin–orbit coupling is left out unless it's named. The interpolated bands were cut into sheets at a row of energies, for a thermal mean at 295 K, and Chambers's formula was summed over the electrons' semiclassical orbits on them, without magnetic breakdown. Except in any section on phonons, the scattering isn't calculated. Every state is assumed to have either the same mean free path λ or the same relaxation time, whose size then cancels from the weak-field Hall coefficient.", "definitions": "The Hall tensor R is that of E = (R B) × J, and is negative for electrons. Its mean is a third of its trace. The Hall density is 1/|eR|, from that mean, and counts the carriers only for a single round pocket. ρλ is the resistivity times an equal path, and its mean is that of the mean conductivity. The Hall mobility is the size of the mean R over the mean resistivity, so in an anisotropic metal it mixes directions. It's left out where the anisotropy is extreme, or puts it above the mobility for every choice of axes. The ballistic conductance is per area of the named plane. x lies along a, y in the plane of a and b, and z at right angles to both.", "tests": "Our tests, as shares of a Hall tensor's largest component (or of 0.5e-10 m³/C, if that is more), for assumed scattering: in the main method, finer meshes and sheets moved about 4,000 metals' tensors at 0 K by a median 0.3%, about one in 100 by over 10%, and the worst by 56%. Our own sum over the triangles stands in for the orbits where the usual sheets failed, where ρλ differs over tenfold between directions, or where the tensors at 0 and 295 K lie very far apart. In PBEsol, VASP with BoltzTraP2 repeated 131 cells of up to 8 atoms within a median 2.5% for equal paths and 5% for equal times, though a tenth were over about 20% off, and the worst 73%. The finer settings moved the mean transverse magnetoresistance at 100 T nm by a median 0.3% of itself and up to 20%, where it's over 0.001%. HSE06's k-mesh is twice as coarse as the others', and neither it nor the phonons' meshes were tested.", "lab_check": "Our Hall coefficients missed their lab check, which was fixed beforehand for equal paths. In 15 nonmagnetic compounds at room temperature, two of them silicides and none an aluminide, the main method's differed from the measured ones by a median 59%, with one sign wrong, and 5 of 14 elements' signs were wrong too. For equal times the compounds' differed by 57%, with no sign wrong. With the phonons' own scattering they differed by 39%, with no sign wrong, in the 14 that gave a value. Most of the measurements are of films or were read off figures, and three doubtful ones were left out. Other studies of three of our worst misses, which we looked for only afterwards, differ from those used by up to tenfold and lie nearer to ours, so these figures may overstate our errors up to twofold.", "series": ["The Hg–Mg system: Hall coefficients", "Crystals in P6_3/mmc with 2+4 Mg and 2 X in the primitive cell: Hall coefficients"], "doubts": ["Some of these results are doubtful; see the notes after them."], "with_the_phonons'_scattering": "Its phonons weren't calculated, so its stability is unchecked too.", "Hall_coefficient_at_295_K_for_assumed_scattering_1e-10_m3_C": {"r²SCAN": {"equal_mean_free_paths": {"field along a": -7.91, "field along c": -0.23, "mean": -5.35}, "equal_relaxation_times": {"field along a": -5.28, "field along c": 1.87, "mean": -2.9}}, "PBEsol": {"equal_mean_free_paths": {"field along a": -4.71, "field along c": -0.916, "mean": -3.45}, "equal_relaxation_times": {"field along a": -3.21, "field along c": 1.7, "mean": -1.57}}, "LAK": {"equal_mean_free_paths": {"field along a": -6.74, "field along c": -0.578, "mean": -4.69}, "equal_relaxation_times": {"field along a": -4.63, "field along c": 2.02, "mean": -2.41}}, "HSE06": {"equal_mean_free_paths": {"field along a": -7.65, "field along c": -0.497, "mean": -5.26}, "equal_relaxation_times": {"field along a": -4.83, "field along c": 2.02, "mean": -2.55}}, "r²SCAN with spin–orbit coupling": {"equal_mean_free_paths": {"field along a": -9.0, "field along c": -1.71, "mean": -6.57}, "equal_relaxation_times": {"field along a": -6.93, "field along c": -0.023, "mean": -4.63}}}, "its_mean_for_equal_paths": {"sign": "All 5 methods with a value have it negative, though they share that assumption.", "range_across_methods_1e-10_m3_C": 3.12, "as_percent_of_their_mean_size": 62.0}, "from_that_mean": {"r²SCAN": {"sign": "as of electrons", "Hall_density_1e22_per_cm3": 1.17, "Hall_density_per_atom": 0.252, "Hall_mobility_for_each_nm_of_path_cm2_V_s": 2.67}, "PBEsol": {"sign": "as of electrons", "Hall_density_1e22_per_cm3": 1.81, "Hall_density_per_atom": 0.391, "Hall_mobility_for_each_nm_of_path_cm2_V_s": 2.0}, "LAK": {"sign": "as of electrons", "Hall_density_1e22_per_cm3": 1.33, "Hall_density_per_atom": 0.288, "Hall_mobility_for_each_nm_of_path_cm2_V_s": 2.47}, "HSE06": {"sign": "as of electrons", "Hall_density_1e22_per_cm3": 1.19, "Hall_density_per_atom": 0.256, "Hall_mobility_for_each_nm_of_path_cm2_V_s": 2.64}, "r²SCAN with spin–orbit coupling": {"sign": "as of electrons", "Hall_density_1e22_per_cm3": 0.95, "Hall_density_per_atom": 0.205, "Hall_mobility_for_each_nm_of_path_cm2_V_s": 3.1}}, "by_band_in_r²SCAN_for_equal_paths": {"about": "The bands near the Fermi level, upwards in energy, but for those with next to no part. Two that a screw axis sticks together on a face of the zone count as one.", "bands": [{"percent_of_the_conductivity": 8.2, "part_of_the_mean_Hall_coefficient_1e-10_m3_C": 1.66}, {"percent_of_the_conductivity": 32.8, "part_of_the_mean_Hall_coefficient_1e-10_m3_C": 2.32}, {"percent_of_the_conductivity": 59.0, "part_of_the_mean_Hall_coefficient_1e-10_m3_C": -9.33}]}, "magnetoresistance": {"about": "The rise of the resistivity in a field, in % and to no finer than 0.001, for equal paths. It depends only on the field times the path. A mean is over fields and currents along x, y and z. These values have no lab check.", "transverse_mean": {"r²SCAN": {"100 T nm": 1.7, "1000 T nm": 55.0}, "PBEsol": {"100 T nm": 2.0, "1000 T nm": 58.0}, "LAK": {"100 T nm": 1.7, "1000 T nm": 55.0}, "HSE06": {"100 T nm": 1.8, "1000 T nm": 57.0}, "r²SCAN with spin–orbit coupling": {"100 T nm": 2.1, "1000 T nm": 56.0}}, "longitudinal_mean": {"r²SCAN": {"100 T nm": 0.51, "1000 T nm": 11.0}, "PBEsol": {"100 T nm": 0.58, "1000 T nm": 12.0}, "LAK": {"100 T nm": 0.54, "1000 T nm": 11.0}, "HSE06": {"100 T nm": 0.55, "1000 T nm": 11.0}, "r²SCAN with spin–orbit coupling": {"100 T nm": 0.47, "1000 T nm": 9.3}}, "in_r²SCAN_at_100_T_nm": {"field along x": {"current along x": 0.45, "current along y": 0.99, "current along z": 1.6}, "field along y": {"current along x": 0.98, "current along y": 0.47, "current along z": 1.6}, "field along z": {"current along x": 2.5, "current along y": 2.5, "current along z": 0.61}}}, "Fermi_surface": {"r²SCAN": {"rho_lambda_1e-16_ohm_m2": {"along a": 18.3, "along c": 24.9, "mean": 20.0}, "mean_speed_1e5_m_s": 8.78, "ballistic_conductance_1e15_S_m2": {"(0001)": 0.338, "(10-10)": 0.399, "(11-20)": 0.4, "(10-11)": 0.383}}, "PBEsol": {"rho_lambda_1e-16_ohm_m2": {"along a": 15.3, "along c": 23.1, "mean": 17.2}, "mean_speed_1e5_m_s": 8.43, "ballistic_conductance_1e15_S_m2": {"(0001)": 0.368, "(10-10)": 0.469, "(11-20)": 0.471, "(10-11)": 0.448}}, "LAK": {"rho_lambda_1e-16_ohm_m2": {"along a": 17.2, "along c": 23.9, "mean": 18.9}, "mean_speed_1e5_m_s": 9.05, "ballistic_conductance_1e15_S_m2": {"(0001)": 0.355, "(10-10)": 0.424, "(11-20)": 0.425, "(10-11)": 0.406}}, "HSE06": {"rho_lambda_1e-16_ohm_m2": {"along a": 18.1, "along c": 25.3, "mean": 20.0}, "mean_speed_1e5_m_s": 9.22, "ballistic_conductance_1e15_S_m2": {"(0001)": 0.333, "(10-10)": 0.402, "(11-20)": 0.403, "(10-11)": 0.385}}, "r²SCAN with spin–orbit coupling": {"rho_lambda_1e-16_ohm_m2": {"along a": 19.5, "along c": 25.6, "mean": 21.2}, "mean_speed_1e5_m_s": 8.44, "ballistic_conductance_1e15_S_m2": {"(0001)": 0.324, "(10-10)": 0.375, "(11-20)": 0.377, "(10-11)": 0.361}}}, "at_0_K": {"Hall_coefficient_1e-10_m3_C": {"r²SCAN": {"equal_mean_free_paths": {"field along a": -8.54, "field along c": -1.43, "mean": -6.17}, "equal_relaxation_times": {"field along a": -5.31, "field along c": 1.9, "mean": -2.91}}}, "largest_change_of_a_component_with_finer_meshes_and_sheets_in_r²SCAN": {"equal_mean_free_paths": {"1e-10_m3_C": 0.084, "percent_of_the_largest_component": 1.0}, "equal_relaxation_times": {"1e-10_m3_C": 0.003, "percent_of_the_largest_component": 0.1}}}, "copper_calculated_likewise": {"Hall_coefficient_at_295_K_1e-10_m3_C": {"with_the_phonons'_scattering": {"r²SCAN": -0.399, "PBEsol": -0.389, "RPBE": -0.477}, "equal_mean_free_paths": {"r²SCAN": -0.357, "PBEsol": -0.358, "LAK": -0.35, "HSE06": -0.375}, "equal_relaxation_times": {"r²SCAN": -0.452, "PBEsol": -0.453, "LAK": -0.444, "HSE06": -0.472}}, "transverse_magnetoresistance_at_100_T_nm_percent": {"r²SCAN": 0.027, "PBEsol": 0.027, "LAK": 0.027, "HSE06": 0.028}}, "structure_in_r²SCAN": {"conventional_cell": {"lengths_A": [4.8168, 4.8168, 8.6071], "angles_deg": [90.0, 90.0, 120.0]}, "primitive_vectors_A": [[4.8168, 0.0, 0.0], [-2.4084, 4.1715, 0.0], [0.0, 0.0, 8.6071]], "fractional_sites": [["Mg", 0.0, 0.0, 0.25], ["Mg", 0.0, 0.0, 0.75], ["Mg", 0.3333, 0.6667, 0.5779], ["Mg", 0.6667, 0.3333, 0.0779], ["Mg", 0.6667, 0.3333, 0.4221], ["Mg", 0.3333, 0.6667, 0.9221], ["Hg", 0.3333, 0.6667, 0.25], ["Hg", 0.6667, 0.3333, 0.75]]}, "notes_on_the_results": {"doubts": ["For a field along at least one axis, the Hall coefficient's sign depends on the scattering."]}, "run_times": ["r²SCAN relaxation of the crystal, with a search for lower electronic states, in our DFT code (8 atoms): 61 s on 32 vCPUs (AMD EPYC).", "r²SCAN Fermi sheets at 295 K, with their orbits in a magnetic field, in our DFT code (8 atoms): 131 s on 16 vCPUs (Intel Xeon).", "r²SCAN Fermi sheets at 0 K, with their orbits in a magnetic field, in our DFT code, 2 runs (8 atoms): 26 to 34 s each on 16 vCPUs (AMD EPYC, Intel Xeon).", "PBEsol Fermi sheets at 295 K, with their orbits in a magnetic field, in our DFT code (8 atoms): 94 s on 16 vCPUs (AMD EPYC).", "LAK Fermi sheets at 295 K, with their orbits in a magnetic field, in our DFT code (8 atoms): 109 s on 16 vCPUs (Intel Xeon).", "HSE06 Fermi sheets at 295 K, with their orbits in a magnetic field, in our DFT code (8 atoms): 116 s on 16 vCPUs (AMD EPYC).", "r²SCAN with spin–orbit coupling Fermi sheets at 295 K, with their orbits in a magnetic field, in our DFT code (8 atoms): 95 s on 16 vCPUs (AMD EPYC)."]}